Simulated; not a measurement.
{"formula": "MnPd2Ag", "space_group": "P4/mmm", "property": "magnetocrystalline anisotropy and orbital moments", "method": {"name": "r²SCAN with spin–orbit coupling, in the projected form, by second variation, summed by tetrahedra", "program": "dft", "known_error": "On 20 ferromagnetic metals in our tests, given their measured structures and orders, it had the measured easy direction for 16 and the anisotropy constant within a factor of two for 10, but another order can reverse its sign. r²SCAN has no unique form for spins that can tilt. On 60 random magnets with small cells, in the DFT code but with smearing, older PAW data and coarser k-meshes, the spin–orbit part in its multicollinear form, which we trust less, differed from the projected form's by a median of 21%, and had the other sign for 6. In the projected form, second variation came within 10% of self-consistent runs for 56 of the 58 of those that had both."}, "notes": ["In the calculated order, spins are opposed in all of the Mn–Mn pairs at 2.92 Å and in none at 4.12 Å. The real crystal's pattern can be another.", "The anisotropy is for 0 K, and includes the dipolar energy. We haven't tested the orbital moments against measurements.", "The remaining notes are on the crystal's structure and ground state.", "r²SCAN can give a metal moments that are too large, or that the real one lacks, and can choose the wrong order."], "structure": {"cell": {"a": 2.916, "c": 7.256}, "sites": [["Mn", "1a", 0, 0, 0], ["Pd", "2h", 0.5, 0.5, 0.2316], ["Ag", "1b", 0, 0, 0.5]], "relaxed_in": "r²SCAN", "starting_structure": "a calculated one from the Alexandria database"}, "values": {"anisotropy_constant_MJ_per_m3": -0.24, "anisotropy_energy_meV_per_magnetic_atom": -0.093, "easy_plane_at_right_angles_to": "c", "direction_is_clear_of_the_k_point_error": true, "orbital_moments_μB": {"spins along c": {"Mn": 0.015}, "spins along a": {"Mn": 0.014}}}, "ground_state": {"method": "r²SCAN", "program": "dft", "energy_above_hull_meV_per_atom": 7, "magnetic_order": "antiferromagnetic"}, "notes_on_the_results": {"notes": ["Spin–orbit coupling is added to the collinear state by second variation. In r²SCAN the spin moments within atomic spheres are Mn ±4.10 μB.", "The spins lie in the plane at right angles to c. Along c they cost 0.093 meV per magnetic atom more, so K = −0.241 MJ/m³, to within about 0.011 from the k-points and how they are summed.", "In meV per magnetic atom, the energy along a less that along c is made of −0.173 from spin–orbit coupling in second variation with smearing, +0.000 from removing the smearing and +0.079 from the dipolar fields between the atoms (without a sample's shape). Half the change in each element's spin–orbit energy is Mn −0.150, Pd −0.001, Ag −0.019. That splits what two elements cause together equally between them, and would add up to the first part if second order were exact.", "Orbital moments are means over a site's atoms, projected on orthogonalised (Löwdin) atomic orbitals, in second variation, and positive where parallel to the atom's spin.", "The dipolar part is summed over the spin density of the run without spin–orbit coupling. It leaves out each atom's field on itself, taking an atom to be all the points that lie nearest to it. With touching spheres as the atoms, it would be +0.080 meV per magnetic atom, in place of +0.079.", "In its projected form, r²SCAN sees the spin density only along the direction that is being tested, so a tilt of the spins away from that direction has no exchange field.", "The finest k-mesh has 3,888 points. The directions' energies are summed on it by tetrahedra, which have no smearing but converge more slowly with the k-mesh. The density, the spin and orbital moments and the elements' shares have a Gaussian smearing of 0.1 eV. The PAW data and the cutoff, of 528 eV, are the defaults of the DFT code."]}, "run_times": {"this_property": ["r²SCAN single point (8 atoms, 486 k-points, spin-polarised): 22 s on 4 vCPUs (Intel Xeon).", "NumPy and SciPy, dipolar sum over the spin density: 4 s on 4 vCPUs (Intel Xeon).", "r²SCAN single point with force-theorem magnetic anisotropy, continued from the converged state (8 atoms, 486 k-points, 3,888-point k-mesh for the non-self-consistent bands, spin-polarised): 3.7 min on 4 vCPUs (Intel Xeon).", "Together these used 17 vCPU-minutes."]}}